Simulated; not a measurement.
{"formula": "Nb6SbTe", "space_group": "Pm-3", "property": "relaxed structure and formation energy", "method": {"name": "r²SCAN", "program": "dft", "known_error": "On compounds other than oxides and halides in our tests, it missed measured formation enthalpies by 0.06 eV per atom and volumes by 1.6% on average. Its competing phases and elements may have used one too. Put on one zero, their energies agreed within 0.13 meV per atom in nine of ten, but about one magnetic run in fifty ended in another state."}, "notes": ["A learned potential took the relaxation's first steps, and DFT finished it. No distortion of lower symmetry was looked for, except any that an order of spins or orbitals brings, so the crystal may be unstable against one.", "The values with spin–orbit coupling rest on a further run, with no atom moved. All the others leave it out.", "The hull is built from a list of measured and predicted phases of these elements, in the same method. Most of those were relaxed by a learned potential and then loosely by DFT, which in a few left the potential's cell as it was.", "In our tests the cohesive energies of 22 transition metals missed by 0.4 eV per atom on average, and a compound carries its elements' errors in proportion.", "The states at the Fermi level are averaged over about 0.1 eV.", "The formation energy is relative to bcc Nb, rhombohedral Sb and trigonal Te.", "Our list of phases has no other structure of this formula, so none was compared."], "values": {"formation_energy_eV_per_atom": -0.31, "energy_above_hull_meV_per_atom": 1, "cohesive_energy_eV_per_atom": 5.74, "band_gap_eV": 0.0, "states_at_fermi_level_per_eV_per_atom": 0.41, "unenhanced_sommerfeld_coefficient_mJ_per_K2_per_mol_of_atoms": 0.97, "density_g_per_cm3": 9.14, "volume_Å3_per_atom": 18.32, "magnetic_order": "none", "formation_energy_with_spin_orbit_eV_per_atom": -0.307, "band_gap_with_spin_orbit_eV": 0.0, "states_at_fermi_level_with_spin_orbit_per_eV_per_atom": 0.41, "dimensions_of_bonding": 3, "is_polar": false, "nearest_neighbours_Å": {"Nb–Nb": 2.64, "Nb–Sb": 2.95, "Nb–Te": 2.95}, "neighbours": {"Nb": "10 Nb (2 at 2.64 and 8 at 3.23 Å), 2 Te at 2.95 Å and 2 Sb at 2.95 Å", "Sb": "12 Nb at 2.95 Å [icosahedron]", "Te": "12 Nb at 2.95 Å [TeNb₁₂ icosahedron]"}, "lowest_mixture_of_other_formulas": [{"formula": "Nb3Sb", "space_group": "Pm-3n", "share_of_atoms": 0.5, "formation_energy_eV_per_atom": -0.364, "structure_is_from": "the Materials Project"}, {"formula": "Nb5Te4", "space_group": "I4/m", "share_of_atoms": 0.281, "formation_energy_eV_per_atom": -0.461, "structure_is_from": "the Materials Project"}, {"formula": "Nb", "share_of_atoms": 0.219}], "energy_above_that_mixture_meV_per_atom": 1}, "structure": {"cell": {"a": 5.272}, "sites": [["Nb", "6f", 0.2501, 0, 0.5], ["Sb", "1a", 0, 0, 0], ["Te", "1b", 0.5, 0.5, 0.5]], "relaxed_in": "r²SCAN", "before_relaxation": {"source": "a guess, made by putting other elements into another crystal's structure, and relaxing or resizing it with learned potentials", "space_group": "Pm-3", "cell": {"a": 5.274}, "sites": [["Nb", "6f", 0.2493, 0, 0.5], ["Sb", "1a", 0, 0, 0], ["Te", "1b", 0.5, 0.5, 0.5]]}}, "notes_on_the_results": {"notes": ["The relaxed crystal is itself among the listed phases, one built by analogy with a form of Nb₆SnSb.", "No lower state came from starting with parallel spins."]}, "run_times": {"relaxation_and_ground_state": ["The learned potential PET-MAD, first guess at the structure, which DFT may not use (8 atoms): 9 s on 4 vCPUs (AMD EPYC).", "r²SCAN single point, 5 runs (8 atoms): from 6 s to 13 s (both of those: 250 k-points, spin-polarised, light settings) on 4 vCPUs (AMD EPYC), summing to 49 s.", "r²SCAN relaxation (8 atoms, 250 k-points, 4 steps): 14 s on 4 vCPUs (AMD EPYC).", "r²SCAN single point with band energies (8 atoms, 432 k-points, bands at 100 k-points): 16 s on 4 vCPUs (AMD EPYC).", "r²SCAN single point with density of states (8 atoms, 128 k-points, 1,024-point k-mesh for the density of states): 8 s on 4 vCPUs (AMD EPYC).", "r²SCAN+SOC single point with density of states (8 atoms, 128 k-points, 1,024-point k-mesh for the density of states): 11 s on 16 vCPUs (AMD EPYC).", "Together these used 9.3 vCPU-minutes."]}}